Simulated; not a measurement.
{"fragment": "CH3CH2OH", "formula": "C2H6O", "covered_by": "CO*, 12 in the cell, or 10.7 a nm²", "face": "Mo(110)", "about": "Part of a network of reactions for the thermal atomic layer deposition of Mo on itself. The slab was cut from the crystal at rev-vdW-DF2's lattice (a = 3.149 Å), and is 6.7 Å thick, with its lowest 50% of atoms held. In rev-vdW-DF2's tests of this slab with Cl, CO and an adatom, a finer k-mesh than the energies' moved an energy of adsorption by up to 0.03 eV (1.5%), a wider cell (where the site was the same) by 0.02 eV (0.8%), and more held layers by 0.02 eV (0.9%), where the percentages are of those energies' mean size. ", "method": "Plane-wave PAW DFT in our DFT code. rev-vdW-DF2 made the structures and vibrations, from starts that learned potentials proposed, and r²SCAN+rVV10, optB88-vdW and RPBE are single points on those structures. optB88-vdW is close kin to rev-vdW-DF2, so their agreement shows little. RPBE has no dispersion, so it binds large fragments too weakly, to the slab and to each other. A star marks what is adsorbed. Energies are electronic, with no zero-point energy unless they say so. PET-MAD ran with D3 dispersion. The slab is Mo64, with its lowest 32 atoms held, in a cell of 1.12 nm² by 25 Å, with a dipole correction. Its k-mesh is 2×2 shifted for structures and 3×3 for energies, which are extrapolated from a Gaussian smearing of 0.2 eV. Each energy had a search for lower electronic states. rev-vdW-DF2's also tested for a magnet, and the other methods have spin only where it found one. In a bond or a structure the slab's atoms are marked (s) and the layer's (l), and z is from the slab's highest atom under the layer alone. Atoms count as bonded within 1.22 times the sum of their covalent radii plus 0.1 Å, and hollows of different stacking aren't told apart. Wavenumbers are with the slab held still, so by the reduced mass the stretch of a bond to one of its atoms is too low, by up to about half where that atom is much the lighter. The layer is held still too, so the stretch of a heavy atom's bond to one of its light atoms can be several times too low. The layer's copies are spectators, and whatever the equation names is added to them. Every structure has that same count, which stay whole on the slab but are arranged anew, and its energy is taken against the layer alone, as its own search arranged it, which needn't be the lowest way. What is added can squeeze the spectators into the rest of a small cell, which can cost more than on a wide face at this coverage. Only a metal atom that is added, bare or in a complex, may bond to spectators, and not if one of its ligands is their like. Any other bond to one counts as another species, and so as another step. Whether such a layer would form, or last at a process's temperature, isn't tested here.", "the_layer_alone_in_rev-vdW-DF2": {"copies_by_their_bonds": {"C to 1 Mo": 8, "C to 3 Mo": 4}}, "known_errors": ["Against 9 binding energies of H, O and small molecules on Ru, Rh and Ir, derived from measurements, the mean absolute error was 0.33 eV (29% of the mean size) in rev-vdW-DF2, 0.49 (43%) in r²SCAN+rVV10, 0.33 (29%) in optB88-vdW and 0.29 (25%) in RPBE. In rev-vdW-DF2, all of them were too strong. RPBE's error is mostly that of NH₃ and two alkanes, which it binds too weakly or not at all. In rev-vdW-DF2, 7 differences between them of over 0.2 eV (0.61 on average) were 25% off, and 100% had the right sign. So rev-vdW-DF2 missed our pass mark (0.2 eV and 25%, with differences under 50% off and 85% right in sign). Trends between faces are barely tested. No measured case had a halogen, a precursor or a large ligand, or was on Mo or a compound.", "That check is of clean faces. Among spectators only two values were checked, water's binding among O on Ru and CO's barrier to burning among O on Rh (with 0.44 of a layer, against the measured 0.5), and the mean absolute error was 0.18 eV (20% of the mean size) in rev-vdW-DF2, 0.33 (37%) in r²SCAN+rVV10, 0.18 (21%) in optB88-vdW and 0.27 (30%) in RPBE. These are too few for a pass.", "A lower arrangement may exist. A fragment that is no step's reactant has seldom had such a start.", "Of 161 random states and tops on covered faces, a search twice as long from another seed found one lower by over 0.1 eV for 29 (18%), by 1.12 eV at most, and only a higher one for 25. It found one for 1 of the 2 that had none.", "In 14 random cases with no spin in the narrower cells, VASP's r²SCAN+rVV10 gave the saddles' heights over their two ends within 0.008 eV of this program's on average (1.0% of their mean size), and 0.04 eV at worst."], "search": "The learned potential PET-MAD relaxed 72 starts, and then 48 changes to the lowest. Another learned potential relaxed the lowest again. DFT relaxed 5 of the proposed structures.", "reaction": "CH3CH2OH(g) → CH3CH2OH*", "its_energy_eV": {"covered": {"rev-vdW-DF2": -0.5, "r²SCAN+rVV10": -0.72, "optB88-vdW": -0.46, "RPBE": 1.05, "range": "1.77 eV, 259% of their mean size (0.26 eV without RPBE)", "signs": "differ, but only by RPBE's"}, "clean": {"rev-vdW-DF2": -0.92, "r²SCAN+rVV10": -1.08, "optB88-vdW": -0.96, "RPBE": -0.14}}, "rise_from_the_clean_face_eV": {"rev-vdW-DF2": 0.43, "r²SCAN+rVV10": 0.35, "optB88-vdW": 0.5, "RPBE": 1.19, "range": "0.84 eV, 136% of their mean size (0.15 eV without RPBE)", "signs": "agree"}, "in_rev-vdW-DF2": {"bonded": "O to 1 Mo", "bonded_on_the_clean_face": "O to 2 Mo", "bonds_to_the_slab_Å": {"O8–Mo(s)": [2.21]}, "own_bonds_Å": {"C1–H2": 1.1, "C1–H3": 1.1, "C1–H4": 1.1, "C1–C5": 1.51, "C5–H6": 1.09, "C5–H7": 1.09, "C5–O8": 1.48, "O8–H9": 0.98}, "bader_charge_e": 0.12, "bader_charges_e": {"C1": 0.03, "H2": 0.03, "H3": 0.02, "H4": 0.04, "C5": 0.4, "H6": 0.06, "H7": 0.04, "O8": -1.09, "H9": 0.59}, "work_function_eV": {"the_layer_alone": 6.63, "with_it": 5.99}, "wavenumbers_cm-1": "100 110 172 215 219 225 308 466 512 805 814 968 1066 1109 1247 1336 1370 1383 1439 1445 1460 2955 3014 3034 3056 3096 3439", "to_the_nearest_spectators_Å": ["H9–O(l) 1.95", "H6–O(l) 2.36", "H7–O(l) 2.45"], "structure_Å": "C1 0.00 0.00 4.75; H2 0.54 0.54 5.54; H3 0.00 -1.07 5.01; H4 -1.03 0.36 4.72; C5 0.73 0.24 3.45; H6 1.76 -0.13 3.50; H7 0.73 1.29 3.15; O8 0.05 -0.48 2.35; H9 -0.13 -1.39 2.70; Mo(s) 0.00 -0.42 0.14; O(l) -0.56 -3.28 2.86; O(l) 3.55 1.12 2.62; O(l) -1.55 2.15 3.03"}, "run_times": ["a search for a fragment's layers with the learned potential PET-MAD (104 atoms): 2,762 s on 16 vCPUs (AMD EPYC).", "anneals by molecular dynamics, and relaxations with a learned potential, and not DFT (88 atoms): 91 s on one shared H100.", "relaxations with a learned potential, and not DFT, 2 runs (88 to 97 atoms): 1 to 4 s each on one shared H100.", "rev-vdW-DF2 relaxation of a slab in our DFT code, 9 runs (88 to 97 atoms): 81 to 728 s each on 16 vCPUs (AMD EPYC, Intel Xeon).", "rev-vdW-DF2 single point on a slab in our DFT code, with a search for lower electronic states, 4 runs (88 to 97 atoms): 43 to 474 s each on 16 vCPUs (AMD EPYC, Intel Xeon).", "a search for a fragment's poses with the learned potential PET-MAD (73 atoms): 307 s on 16 vCPUs (AMD EPYC).", "a search for a fragment's poses among spectators with the learned potential PET-MAD (97 atoms): 463 s on 16 vCPUs (AMD EPYC).", "r²SCAN+rVV10 single point on a slab in our DFT code, with a search for lower electronic states, 2 runs (88 to 97 atoms): 214 to 257 s each on 16 vCPUs (AMD EPYC).", "optB88-vdW single point on a slab in our DFT code, with a search for lower electronic states, 2 runs (88 to 97 atoms): 65 to 81 s each on 16 vCPUs (AMD EPYC).", "RPBE single point on a slab in our DFT code, with a search for lower electronic states, 2 runs (88 to 97 atoms): 44 to 53 s each on 16 vCPUs (AMD EPYC).", "rev-vdW-DF2 force constants of an adsorbate by finite differences in our DFT code, 2 runs (97 atoms): 397 to 575 s each on 16 vCPUs (AMD EPYC)."]}